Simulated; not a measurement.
{"formula": "Ti3PtC", "space_group": "R-3c", "property": "Bader charges", "method": {"name": "r²SCAN, with Bader's analysis of the density", "program": "our DFT code", "known_error": "In our tests on over 100 crystals, our DFT code's and VASP's mean charges of an element differed by 0.01 e in the median, and by about 0.3 e at most, in perchlorates, where our DFT code's match a calculation with all the electrons."}, "notes": ["A Bader charge is not an oxidation state: in a salt it's usually smaller, and in an alloy it also counts how the atoms share the space.", "Our own script averages the atoms' charges, and gives any maximum of the density on a bond between two like atoms of a non-metal or metalloid to those atoms.", "Electrons between the atoms, as in an electride, count as an atom's unless the density has a maximum there.", "The values leave out spin–orbit coupling."], "values": {"mean_charges_e": {"Ti": 1.56, "Pt": -2.51, "C": -2.16}, "mean_basin_volumes_Å3": {"Ti": 9.7, "Pt": 28.7, "C": 13.2}}, "structure": {"cell": {"a": 5.87, "c": 14.238}, "sites": [["Ti", "18e", 0.433, 0, 0.25], ["Pt", "6a", 0, 0, 0.25], ["C", "6b", 0, 0, 0]], "relaxed_in": "r²SCAN", "starting_structure": "a calculated one from the Alexandria database"}, "ground_state": {"method": "r²SCAN", "program": "our DFT code", "energy_above_hull_meV_per_atom": 0, "magnetic_order": "none"}, "run_times": {"this_property": ["Our DFT code, r²SCAN single point with Bader charges (10 atoms, 9×9×9 k-mesh): 25 s on 4 vCPUs (AMD EPYC)."]}}